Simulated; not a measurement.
{"formula": "Ti3Sn7O20", "space_group": "Cmmm", "property": "point defect", "of": {"defect": "Sn vacancy", "site": ["Sn", "4l", 0, 0.5, 0.0995]}, "method": {"name": "r²SCAN supercell at one k-point, searched from several starting structures in PBEsol, corrected for its size, and set against HSE06's band edges", "program": "VASP 6.6.1, with our DFT code for the band edges and the permittivity, and pydefect 0.10.1 for the correction", "known_error": "This sort of defect wasn't checked systematically, but donors' levels deeper than 0.1 eV were 0.4 eV from measured ones on average, and anion vacancies' 0.6 eV; formation energies were 0.5 eV off for Schottky and Frenkel pairs, nearly all in halides, and a like calculation of neutral oxygen vacancies was 0.8 eV off."}, "notes": ["The remaining notes are on the crystal's structure and ground state.", "The gap in r²SCAN is typically 20 to 30% too narrow, by our tests."], "caution": "Some of these results are doubtful; see the notes after them.", "values": {"host_band_gap_eV": 3.7, "stable_charges": null, "transition_levels": [{"charges": "+1/0", "above_valence_band_eV": 1.33, "below_conduction_band_eV": 2.38}, {"charges": "0/-1", "above_valence_band_eV": 1.37, "below_conduction_band_eV": 2.33}, {"charges": "-1/-2", "above_valence_band_eV": null, "below_conduction_band_eV": null}, {"charges": "-2/-4", "above_valence_band_eV": null, "below_conduction_band_eV": null}], "formation_energy_with_fermi_level_at_valence_band_top_eV": {"+2": 6.07, "+1": 5.78, "0": 7.11, "-1": 8.48, "-2": null, "-4": 12.79}, "formation_energy_with_fermi_level_in_mid_gap_eV": 5.38, "growth_for_these_energies": {"favours_the_defect": "most", "chemical_potentials_from_elements_at_0_K_eV": {"Sn": -3.41}, "in_equilibrium_with": ["the phases into which the crystal would decompose, in its place", "O₂ gas at 1000 K and 1 bar", "solid SnO₂ from the Materials Project"]}, "opposite_growth": {"chemical_potentials_from_elements_at_0_K_eV": {"Sn": 0.0}, "in_equilibrium_with": ["the phases into which the crystal would decompose, in its place", "elemental Sn"], "adds_to_formation_energy_eV": 3.41}, "unpaired_electrons": {"+1": 1, "0": 0, "-1": 1, "-2": 0, "-4": 0}}, "structure": {"cell": {"a": 6.657, "b": 6.662, "c": 15.678}, "sites": [["Ti", "2a", 0, 0, 0], ["Ti", "4l", 0, 0.5, 0.2995], ["Sn", "2c", 0.5, 0, 0.5], ["Sn", "4k", 0, 0, 0.1993], ["Sn", "4k", 0, 0, 0.3975], ["Sn", "4l", 0, 0.5, 0.0995], ["O", "4h", 0.1942, 0, 0.5], ["O", "4i", 0, 0.2972, 0], ["O", "8n", 0, 0.3088, 0.2032], ["O", "8n", 0, 0.3092, 0.3955], ["O", "8o", 0.1912, 0, 0.0959], ["O", "8o", 0.2029, 0, 0.2987]], "relaxed_in": "r²SCAN", "starting_structure": "a calculated one from the Materials Project"}, "ground_state": {"method": "r²SCAN", "program": "our DFT code", "energy_above_hull_meV_per_atom": 30, "magnetic_order": "none"}, "notes_on_the_results": {"notes": ["Charges from +2 to −4 were calculated, in a supercell of 120 atoms whose images lie 9.4 Å apart. There, at one mean-value k-point, away from Γ, VASP relaxed 61 defect structures with PBEsol, and then, with r²SCAN, the best at each charge that the defect held. A relaxation stops, often at its first step in the second functional, once it is predicted to gain under 4 meV more in the first or 8 meV in the second, and that gain is counted. One that runs out of steps may have up to 50 meV left. The size correction (after Kumagai and Oba) uses a static permittivity of 20 to 23 by axis. Of three sites it is on the one that is lowest at a charge of −4, by 0.07 and 0.58 eV in PBEsol. Its other charges were started only there, and on another site its levels may differ. Of the four sites that Sn has, only three were calculated.", "Aligned by the mean electrostatic potential, HSE06's valence-band top lies 0.82 eV below r²SCAN's, and its conduction-band bottom 0.52 eV above r²SCAN's, whose gap is 2.37 eV with the supercell's settings. These values leave out spin–orbit coupling, which hardly changes the ground state's gap. Unless it is said below, a deep level stays put while those edges move, so its depth changes by that edge's shift.", "At a charge of −4, its 6 nearest O (at first 2.06 Å away) move about 0.15 Å outwards. At a charge of −1, with one unpaired electron and 86% of the atoms' spin on two O, one O atom nearby moves 1.3 Å, and then has 1 O at 1.35 Å. At a charge of 0, one O atom nearby moves 2.0 Å, into the empty site, and then has 2 O at 1.44 to 1.49 Å. At a charge of +1, with one unpaired electron and 75% of the atoms' spin on two O, one O atom nearby moves 1.9 Å, into the empty site, and then has 2 O at 1.35 to 1.38 Å.", "At a charge of +2 it or the atoms near it can rearrange, but the best such structure that was found misses being stable by 0.29 eV where it comes nearest: one O atom nearby moves 1.9 Å, into the empty site, and then has 2 O at 1.35 to 1.44 Å, while one other O atom moves 1.1 Å towards the site, and 4 atoms have between them formed 3 O–O bonds of 1.35 to 1.55 Å.", "These energies put the crystal 30 meV per atom above its competing phases of other formulas, which is within the functional's error, so it is taken as level with them, which narrows the chemical potentials' range or fixes them.", "The following capture's numbers are only for information, and aren't settled, since the energy of one of its two charges isn't. At a charge of −2 the defect can capture a hole from the valence-band top, which frees 1.86 eV. The atoms then move, by 2.9 amu^½ Å in mass-weighted distance, and give 0.95 eV to phonons, so the emission peaks at 0.91 eV. Of that relaxation, 0.22 eV is the correction for the cell's size, mostly for the ions' polarisation beyond it. The motion and its forces are only those within the cell. By the forces that set off that motion, the phonons' mean energy is 42 meV, and so the Huang–Rhys factor is 23. That makes the band 0.47 eV wide at half its height in the cold, and 0.58 eV at 300 K. The two states' parabolas cross 0.22 eV up, which is the classical barrier to capture without light. Any error in HSE06's gap passes into these energies. This capture is at the level (−1/−2), 1.86 eV above the valence-band top and 1.84 eV below the conduction-band bottom. That isn't among the levels above, since the state at a charge of −2 misses being stable by 0.42 eV where it comes nearest. In that state, one O atom nearby moves 1.1 Å, and then has 1 O at 1.47 Å.", "At a charge of +2 at least one starting structure didn't settle, or rearranged the whole cell, and is left out. At a charge of −2 or above, the vacancy's holes can bond the anions around it in many ways. So further starting structures brought those anions together, or moved one towards the empty site. The most promising new structures, if any, were also relaxed in r²SCAN, and count where it finds them clearly lower. A still lower one isn't ruled out.", "The closed shell at a charge of −2 came out unstable beside a stable open one, from whose structure it wasn't started. So a lower form or spin of it may have been missed, and its energy and levels aren't settled.", "These numbers aren't settled, and are only for information. The charges that came out stable are +1, 0, −1 and −4. With the Fermi level at the valence-band top, the formation energy came out at 10.34 eV at a charge of −2. Counted from the valence-band top, the runs put the level (−1/−4) at 1.44 eV.", "With the Fermi level at the valence-band top, the formation energy is 11.53 eV at a charge of −3. By these runs that charge is never stable.", "O₂ is taken as no richer than at 1000 K and 1 bar, and all else is at 0 K. With the Fermi level less than 0.51 eV below the conduction-band bottom its energy is below zero, so it would form until it had pushed the Fermi level back.", "The size correction reaches 1.8 eV, so the energy at a charge of −4 is less sure. The charge 0 is stable by only 0.02 eV, which is within this method's error, so it may not be stable at all. Only the nearest neighbours are listed, so longer bonds may be left out. In such a compound of Ti, HSE06's gap may be too wide as well as too narrow, and the levels' depths err with it. The edges' error also passes into the formation energies of charged states, and of those with a shallow or localised carrier."]}, "run_times": {"this_property": ["Our DFT code, r²SCAN single point (30 atoms, 32 k-points): 15 s on 4 vCPUs (Intel Xeon 6975P-C).", "Our DFT code, HSE06 single point with band energies (30 atoms, 36 k-points, bands at 2 k-points): 78 s on 16 vCPUs (AMD EPYC 9R45).", "Our DFT code, r²SCAN single point with band energies (30 atoms, 50 k-points, bands at 4 k-points): 11 s on 4 vCPUs (AMD EPYC 9R45).", "Our DFT code, r²SCAN DFPT Γ-point phonons, permittivity and Born charges with their ground state (30 atoms, 50 k-points, further k-points of its own for the field's response): 5.3 min on 4 vCPUs (AMD EPYC 9R45).", "pydefect, finite-size charge corrections, 63 runs: 2 to 8 s each on 4 vCPUs, summing to 3.0 min.", "Its runs, timed or not, include those on the perfect crystal, and any on an element, but not those behind its hull of competing phases."]}}